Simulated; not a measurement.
{"formula": "Ba2Au4GaSi3", "space_group": "P-4m2", "property": "orbital make-up of the electronic states", "method": {"name": "r²SCAN, with Löwdin's projections of the states", "program": "our DFT code", "known_error": "In our tests on 61 crystals, our DFT code and VASP agreed within 0.05 eV on a centre and 1 point on a share nine times in ten, but another choice of orbitals often changes a share by 10 to 60% of itself, and typically moves a centre by 0.1 eV, or by 0.3 for an early metal's d and 0.7 for a metal's p."}, "notes": ["Our DFT code projects the states on free atoms' orbitals, made orthogonal by Löwdin's method, and our own script averages over energy, so counts and shares are approximate.", "A shell's centre is the mean energy of the middle 80% of its filled states, over all its element's atoms, and its marks are the means around their 10% and 90% points. Its count includes its share of the bonds, so a formally empty shell has one too.", "Energies are from the Fermi level, and states are counted down to −12 eV, or −17 for Ba 5p, Ga 4s, Ga 4p and Si 3p. A shell may have gaps between its marks, so its centre is a mean and needn't be a level. Weight in a distant band can pull a mark far out, and the centre too.", "Densities of states are of both spins, and are converged to about 5%, except beside narrow peaks and in dips. Those at the Fermi level are averaged over about 0.1 eV, so beside a steep edge they take in its tail.", "The rest of the states lies in shells that aren't named, such as most elements' outer s, or in no orbital, as between the atoms. Most metals' empty p shells aren't projected on, so their neighbours' counts and shares take in part of that weight.", "The empty d shell of Ba is projected on for the shares, and not for the counts.", "The d shell of Ba is wide enough to take in part of the neighbours' states, so its weight at the Fermi level can be too high.", "These states are calculated without spin–orbit coupling, which would split Au 5d and Ba 5p."], "structure": {"cell": {"a": 4.54, "c": 10.483}, "sites": [["Ba", "2g", 0, 0.5, 0.2494], ["Au", "1a", 0, 0, 0], ["Au", "1b", 0.5, 0.5, 0], ["Au", "2g", 0, 0.5, 0.6268], ["Ga", "1c", 0.5, 0.5, 0.5], ["Si", "1d", 0, 0, 0.5], ["Si", "2g", 0, 0.5, 0.8756]], "relaxed_in": "r²SCAN", "starting_structure": "a calculated one from the Alexandria database"}, "values": {"filled_shells": {"Ba 5p": {"electrons_per_atom": 6.0, "centre_eV": -13.22, "lower_mark_eV": -13.4, "upper_mark_eV": -11.7}, "Au 5d": {"electrons_per_atom": 9.6, "centre_eV": -5.15, "lower_mark_eV": -6.3, "upper_mark_eV": -3.6}, "Ga 4s": {"electrons_per_atom": 1.5, "centre_eV": -6.08, "lower_mark_eV": -9.1, "upper_mark_eV": -1.6}, "Ga 4p": {"electrons_per_atom": 2.4, "centre_eV": -3.26, "lower_mark_eV": -8.9, "upper_mark_eV": -0.3}, "Si 3p": {"electrons_per_atom": 3.2, "centre_eV": -3.06, "lower_mark_eV": -6.7, "upper_mark_eV": -0.4}}, "states_at_the_fermi_level_per_eV_per_atom": 0.43, "mean_states_per_eV_per_atom_in_ranges_from_the_fermi_level": {"−1.5 to 0 eV": 0.47, "−0.3 to 0 eV": 0.48, "0 to 0.3 eV": 0.41, "0 to 1.5 eV": 0.32}, "shares_at_the_fermi_level_percent": {"Si 3p": 37, "Ba 5d": 23, "Au 5d": 12, "Ga 4p": 12, "Ga 4s": 3, "the rest": 14}, "states_at_the_fermi_level_per_eV_per_atom_of_its_element": {"Ba 5d": 0.49, "Au 5d": 0.13, "Ga 4s": 0.11, "Ga 4p": 0.49, "Si 3p": 0.53}}, "ground_state": {"method": "r²SCAN", "program": "our DFT code", "energy_above_hull_meV_per_atom": 41, "magnetic_order": "none"}, "notes_on_the_results": {"notes": ["Within 1.5 eV of the Fermi level the density of states, per eV and atom and averaged over about 0.1 eV, is highest (0.57) at −0.90 eV. It stays above half of that from −2.73 to +0.93 eV, which reaches beyond those 1.5 eV. Within 1.5 eV of the Fermi level it is lowest (0.19) at the upper end of that range."]}, "run_times": {"this_property": ["Our DFT code, r²SCAN single point with density of states, 2 runs (10 atoms, 256 k-points, 1,575-point k-mesh for the density of states): 22 to 31 s each on 16 vCPUs (AMD EPYC).", "Of these, the runs added for the analysis of the shells (methods run: r²SCAN) used 8.3 vCPU-minutes.", "Of these, the runs added for the analysis of the Fermi level (methods run: r²SCAN) used 5.9 vCPU-minutes.", "A calculation may also rest on runs that weren't added for it."]}}